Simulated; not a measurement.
{"formula": "CeHCl5", "space_group": "C2/c", "property": "effective masses", "method": {"name": "r²SCAN+rVV10 without spin–orbit coupling or phonons, as the bare bands' conductivity masses, averaged over each edge's carriers at 300 K", "program": "The DFT code and BoltzTraP2 26.3.1"}, "notes": ["A carrier's mass is the harmonic mean over directions.", "The distance to the next band is the least at one k-point, among the states within 0.1 eV of the edge.", "A density-of-states mass gives the effective density of states at 300 K, and can lie under the conductivity mass where a band isn't parabolic.", "Values are capped at 50 mₑ. A heavier mass is only rough, and the interpolation's noise can make it far too light.", "The remaining notes are on the crystal's structure and ground state.", "The gap of a halide in r²SCAN+rVV10 is typically 25 to 35% too narrow, by our tests."], "caution": "Some of these results are doubtful; see the notes after them.", "values": {"electron_mass_mₑ": "over 50", "electron_masses_by_direction_mₑ": {"at 2° from [101]": 24, "at 19° from [10−1]": "over 50", "along b": "over 50"}, "electron_mass_within_layers_mₑ": 43, "electron_density_of_states_mass_mₑ": 45, "effective_density_of_conduction_states_at_300_K_per_cm3": 7.5e+21, "conduction_bottom_at": "Γ", "distance_to_the_next_conduction_band_eV": 0.0, "hole_mass_mₑ": 5.9, "hole_masses_by_direction_mₑ": {"at 12° from a": 2.9, "along b": 10, "at 12° from the normal to the ab plane": 17}, "hole_mass_within_layers_mₑ": 4.9, "hole_density_of_states_mass_mₑ": 7.0, "effective_density_of_valence_states_at_300_K_per_cm3": 4.6e+20, "valence_top_at": "Γ", "distance_to_the_next_valence_band_eV": 0.0}, "structure": {"cell": {"a": 6.794, "b": 12.458, "c": 9.074, "beta": 107.04}, "sites": [["Ce", "4c", 0.25, 0.25, 0], ["H", "4e", 0, 0.1451, 0.25], ["Cl", "4e", 0, 0.6481, 0.25], ["Cl", "8f", 0.0578, 0.1409, 0.4289], ["Cl", "8f", 0.208, 0.401, 0.1699]], "relaxed_in": "r²SCAN+rVV10", "starting_structure": "a calculated one from the Alexandria database"}, "ground_state": {"method": "r²SCAN+rVV10", "program": "dft", "energy_above_hull_meV_per_atom": 85, "magnetic_order": "none"}, "notes_on_the_results": {"notes": ["Electrons, whose edge lies at Γ: 24.2 mₑ at 2° from [101], 210 at 19° from [10−1] and 3500 along b, with a harmonic mean of 65. Within the layers the mass runs from 24.2 mₑ at 2° from [101] to 210 at 19° from [10−1], with a harmonic mean of 43.3, or 32.6 with the heavier counted as 50. Their density-of-states mass, with all bands and valleys, is 44.8 mₑ. At the edge's own wavevector, the next band lies 0.02 eV higher. Among the states within 0.1 eV of the edge, that vertical distance falls to zero.", "The gap of these bands, 1.66 eV, is well under HSE06's with spin–orbit coupling, 2.80, so their edges may be other states than the real ones, or have other shapes.", "The conduction band may be cerium's 4f, which r²SCAN misplaces.", "The interpolation failed our checks on a uniform k-mesh of 180 points, so these masses are from one of 450, with any finer points near the band edges."], "on_the_method": {"known_error": "We have no test on bands as narrow as its electrons' and holes', whose masses depend strongly on the functional, and whose real carriers often hop as small polarons."}}, "run_times": {"this_property": ["r²SCAN+rVV10 single point with band energies, 9 runs (14 atoms, 24 k-points): from 11 s (bands at 55 k-points) to 45 s (bands at 758 k-points) on 16 vCPUs (Intel Xeon), summing to 3.8 min.", "r²SCAN+rVV10 single point with band energies, 2 runs (14 atoms, 24 k-points): 11 s (bands at 1 k-point) and 15 s (bands at 12 k-points) on 4 vCPUs (Intel Xeon).", "BoltzTraP2, band interpolation and Boltzmann transport, 2 runs (14 atoms, 21 bands): 8 s (246 irreducible k-points) and 27 s (1,639 irreducible k-points) on 4 vCPUs (AMD EPYC).", "Together these used 65 vCPU-minutes."]}}